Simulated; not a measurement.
{"formula": "CuIn2PS2", "space_group": "I-4m2", "property": "Seebeck coefficient against doping and temperature", "of": {"carriers": "holes"}, "method": {"name": "Boltzmann equation at a constant relaxation time, on HSE06's bands with spin–orbit coupling, as our own script fitted them to its levels and r²SCAN's", "program": "The DFT code and BoltzTraP2 26.3.1", "known_error": "In our tests on 16 doped crystals with gaps under 1 eV in r²SCAN, it missed 66 measured coefficients by 20 μV/K in the median, and nine in ten by under 70. Our checks add no k-points between the lines that a note describes, so a value can occasionally be off by several times what they show, above all where many bands cross near an edge, as in a supercell."}, "notes": ["Each mass is that of one parabolic band with as many holes and the same conductivity or Seebeck coefficient.", "The values without an axis are for grains of all orientations side by side.", "While one sign of carrier conducts, the coefficient depends on how the relaxation time changes with energy, and not on its length. The second set of values has scattering in proportion to the density of states, which in doped crystals missed measurements by more, nearly always falling short, and sometimes had the wrong sign.", "Doping only moves the Fermi level in the static crystal's bands, which is crude at 10²¹ per cm³. Phonon drag and polarons are left out, and whether the crystal can be so doped or so heated isn't calculated.", "The remaining notes are on the crystal's structure and ground state.", "r²SCAN puts Cu's and Ag's filled d levels too high, so such a compound's gap is typically 0.6 to 1.1 eV too narrow, and can close."], "caution": "Some of these results are doubtful; see the notes after them.", "structure": {"cell": {"a": 4.039, "c": 16.707}, "sites": [["Cu", "2a", 0, 0, 0], ["In", "4e", 0, 0, 0.3409], ["P", "2c", 0, 0.5, 0.25], ["S", "4f", 0, 0.5, 0.5699]], "relaxed_in": "r²SCAN", "starting_structure": "a calculated one, made by putting other elements into a structure from the Materials Project or the Crystallography Open Database and relaxing it with the learned potential PET-OMat"}, "values": {"net_doping_per_cm3": [1e+18, 1e+19, 1e+20, 1e+21], "seebeck_coefficient_microvolt_per_K": {"300 K": [517, 326, 173, 65], "600 K": [660, 462, 274, 117], "900 K": [665, 527, 333, 155]}, "seebeck_coefficient_with_scattering_by_density_of_states_microvolt_per_K": {"300 K": [404, 214, 78, 23], "600 K": [542, 347, 171, 55], "900 K": [-260, 402, 237, 88]}, "seebeck_coefficient_by_axis_microvolt_per_K": {"a": {"300 K": [536, 343, 178, 66], "600 K": [666, 469, 279, 122], "900 K": [679, 534, 340, 163]}, "c": {"300 K": [482, 295, 163, 62], "600 K": [643, 447, 263, 103], "900 K": [629, 508, 314, 132]}}, "conductivity_over_relaxation_time_1e18_per_ohm_m_s": {"300 K": [0.039, 0.38, 3.4, 29], "600 K": [0.032, 0.32, 3.1, 27], "900 K": [0.029, 0.28, 2.7, 24]}, "conductivity_over_relaxation_time_by_axis_1e18_per_ohm_m_s": {"a": {"300 K": [0.037, 0.37, 3.6, 32], "600 K": [0.034, 0.34, 3.3, 30], "900 K": [0.032, 0.3, 3.0, 27]}, "c": {"300 K": [0.041, 0.39, 3.0, 25], "600 K": [0.028, 0.28, 2.6, 22], "900 K": [0.024, 0.23, 2.2, 18]}}, "undoped_seebeck_coefficient_microvolt_per_K": {"600 K": -575, "900 K": -382}, "undoped_seebeck_coefficient_with_scattering_by_density_of_states_microvolt_per_K": {"600 K": -807, "900 K": -526}, "undoped_seebeck_coefficient_by_axis_microvolt_per_K": {"a": {"600 K": -548, "900 K": -357}, "c": {"600 K": -624, "900 K": -430}}, "undoped_conductivity_over_relaxation_time_1e18_per_ohm_m_s": {"600 K": 0.00035, "900 K": 0.016}, "undoped_conductivity_over_relaxation_time_by_axis_1e18_per_ohm_m_s": {"a": {"600 K": 0.00034, "900 K": 0.016}, "c": {"600 K": 0.00037, "900 K": 0.017}}, "undoped_carriers_of_each_sign_per_cm3": {"600 K": 1600000000000000.0, "900 K": 8.1e+16}, "fermi_level_below_the_valence_band_top_eV": {"300 K": [-0.08, -0.02, 0.06, 0.2], "600 K": [-0.24, -0.12, 0.0, 0.18], "900 K": [-0.43, -0.26, -0.07, 0.15]}, "conductivity_mass_in_electron_masses": {"300 K": [0.73, 0.75, 0.83, 0.96], "600 K": [0.88, 0.89, 0.91, 1.0], "900 K": [1.0, 1.0, 1.0, 1.2]}, "seebeck_mass_in_electron_masses": {"300 K": [1.2, 1.3, 1.6, 2.2], "600 K": [1.8, 1.8, 1.9, 2.2], "900 K": [2.0, 2.0, 2.0, 2.1]}, "highest_power_factor_over_relaxation_time_1e10_W_per_m_K2_s": {"300 K": 14, "600 K": 38, "900 K": 58}, "doping_at_that_power_factor_per_cm3": {"300 K": 4e+20, "600 K": 7e+20, "900 K": 1e+21}, "seebeck_coefficient_at_that_power_factor_microvolt_per_K": {"300 K": 99, "600 K": 138, "900 K": 158}, "with_a_coefficient_of_at_least_100_microvolt_per_K": {"highest_power_factor_over_relaxation_time_1e10_W_per_m_K2_s": {"300 K": 14}, "doping_at_that_power_factor_per_cm3": {"300 K": 4e+20}, "seebeck_coefficient_at_that_power_factor_microvolt_per_K": {"300 K": 101}}, "gap_of_these_bands_eV": 0.97}, "ground_state": {"method": "r²SCAN", "program": "dft", "energy_above_hull_meV_per_atom": 16, "magnetic_order": "none"}, "notes_on_the_results": {"notes": ["The bands are r²SCAN's, corrected by a fit to HSE06's own levels at 54 k-points. Near the edges the fit misses a point that is left out of it by about 8 meV, on average.", "The bands have a gap of 0.97 eV, against a gap of 0.20 eV in r²SCAN with spin–orbit coupling.", "Within 0.3 eV of their top, the valence bands have maxima at Γ (one valley), at Γ (one valley, 0.07 eV lower) and at Γ (one valley, 0.10 eV lower).", "The sums count the calculated bands' states within 1.2 eV of the band edges, with BoltzTraP2's limit on the Fermi function's argument (fd._FD_XMAX) set to 60. For the second set, our script finds the mean squared velocity at each energy in bins of 0.005 meV, on up to eight randomly shifted k-meshes.", "BoltzTraP2 interpolated the bands from 385 k-points that symmetry leaves distinct, and misses further points near the edges by about 1 meV. The crystal's lattice planes lie up to 8.4 Å apart, so each k-point near a band edge was put on a line of 16 across the zone, at right angles to those planes. As a check, the sums were repeated with lines of half as many, and with a Fourier series that is smoother from one line to the next, each time with other random shifts. That changes the given tables of Seebeck coefficients and conductivities by 2% or less, with a coefficient's size taken as at least 86 μV/K and at most 500.", "The undoped crystal's own electrons and holes change the coefficient by 10 μV/K or more up to 10¹⁸ per cm³ at 900 K, and the second set's often at heavier doping and lower temperature too. Those values hang on the gap, and on giving electrons and holes the same relaxation time.", "The undoped values hang on the gap, and the coefficient above all on the assumption that electrons and holes have the same relaxation time. At 600 and 900 K they hold only for a perfect crystal, since a real one's defects can outnumber so few carriers. At 300 K so few carriers cross the gap that they aren't given.", "The highest power factor is sought among the dopings of 10¹⁷ to 10²¹ per cm³ that give the coefficient the carriers' own sign, and leave the Fermi level within 0.5 eV of the gap. At 300 K its coefficient is under 100 μV/K in size, so the carriers' own conduction of heat would leave a poor thermoelectric."]}, "run_times": {"this_property": ["r²SCAN+SOC single point with band energies, 5 runs (6 atoms, 147 k-points): from 11 s (bands at 32 k-points) to 36 s (bands at 118 k-points) on 16 vCPUs, summing to 1.9 min.", "r²SCAN+SOC single point with band energies, 5 runs (6 atoms, 147 k-points): from 15 s (bands at 3 k-points) to 25 s (bands at 12 k-points) on 4 vCPUs (AMD EPYC), summing to 1.8 min.", "Gaussian-process model of a hybrid's correction to the bands, 4 runs: 1 to 2 s each on 4 vCPUs (AMD EPYC), summing to 5 s.", "HSE06+SOC single point with band energies, 3 runs (6 atoms, 75 k-points, light settings): from 1.8 min (bands at 18 k-points) to 1.9 min (bands at 12 k-points) on 16 vCPUs (AMD EPYC), summing to 5.6 min.", "BoltzTraP2, band interpolation and Boltzmann transport, 3 runs (6 atoms, 8 bands): from 15 s to 38 s (both of those: 385 irreducible k-points) on 4 vCPUs (AMD EPYC), summing to 77 s.", "BoltzTraP2, band interpolation and search for valleys (6 atoms, 8 bands, 155 irreducible k-points): 21 s on 4 vCPUs (AMD EPYC).", "Together these used 2.2 vCPU-hours."]}}